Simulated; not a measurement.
{"formula": "C32H34B2N4O4", "space_group": "P-1", "property": "relaxed structure and formation energy", "method": {"name": "r²SCAN+rVV10", "program": "dft", "known_error": "On molecular and organic crystals with hydrogen in our tests, none with a Hubbard U, it put 14 formation energies 0.1 eV per atom below their measured enthalpies, and made volumes 5% too small, on average. Its competing phases and elements may have used any of our builds. Put on one zero, their energies agreed within 0.13 meV per atom in nine of ten, but about one magnetic run in fifty ended in another state."}, "notes": ["The hull is built from a list of measured and predicted phases of these elements, in the same method. Most of those were relaxed by a learned potential and then loosely by DFT, which in a few left the potential's cell as it was.", "The formation energy leaves out zero-point energy, which matters with so much hydrogen.", "The cohesive energy is relative to free atoms, and not to free molecules.", "An organic compound can lie far above the hull and still keep, since its bonds change only over high barriers.", "The groups are judged by their atoms' distances, and leave out bonds to metals.", "A label such as C1 counts that element's sites, in the structure's order.", "The formation energy is relative to graphite, H₂ molecules, α-rhombohedral B, O₂ molecules and N₂ molecules.", "Our list of phases has no other structure of this formula, so none was compared."], "caution": "Some of these results are doubtful; see the notes after them.", "values": {"formation_energy_eV_per_atom": -0.215, "energy_above_hull_meV_per_atom": 167, "cohesive_energy_eV_per_atom": 5.07, "band_gap_eV": 1.03, "gap_is_direct": false, "least_direct_gap_eV": 1.05, "density_g_per_cm3": 1.35, "volume_Å3_per_atom": 9.04, "magnetic_order": "none", "covalent_groups_of_non_metals_per_formula_unit": {"C14H8N4": 1, "C9H13BO2": 2}, "dimensions_of_bonding": 0, "is_polar": false, "nearest_neighbours_Å": {"H–O": 0.98, "C–H": 1.08, "C–N": 1.33, "B–O": 1.36, "C–C": 1.36}, "neighbours": {"C1, C2, C4, C6, C7 and C16": "1 H at 1.08 to 1.09 Å and 2 C at 1.36 to 1.42 Å (C–C–C 120 to 122°)", "C3, C9 and C11": "3 H at 1.09 to 1.10 Å and 1 C at 1.50 Å", "C5 and C10": "1 N at 1.33 Å and 2 C at 1.42 to 1.45 Å", "C8, C12 and C15": "3 C at 1.39 to 1.50 Å", "C13": "2 C at 1.40 and 1.41 Å (119° apart) and 1 B at 1.58 Å", "C14": "2 N at 1.34 Å and 1 C at 1.45 Å", "H1, H2, H3, H4, H5, H6, H7, H8, H9, H10, H11, H12, H13, H14 and H15": "1 C at 1.08 to 1.10 Å", "H16": "1 O at 0.98 Å, facing 1 O at 1.82 Å (O–H···O 173°)", "H17": "1 O at 0.98 Å, facing 1 N at 1.88 Å (O–H···N 165°)", "B": "2 O at 1.36 and 1.38 Å (118° apart) and 1 C at 1.58 Å", "O1 and O2": "1 H at 0.98 Å and 1 B at 1.36 to 1.38 Å", "N1 and N2": "2 C at 1.33 to 1.34 Å (117° apart)"}, "lowest_mixture_of_other_formulas": [{"formula": "C", "share_of_atoms": 0.355}, {"formula": "CH4", "space_group": "I-43m", "share_of_atoms": 0.329, "formation_energy_eV_per_atom": -0.258, "structure_is_from": "the Materials Project"}, {"formula": "NH3", "space_group": "P2_13", "share_of_atoms": 0.14, "formation_energy_eV_per_atom": -0.365, "structure_is_from": "the Materials Project"}, {"formula": "NH4B3O5", "space_group": "C2/c", "share_of_atoms": 0.114, "formation_energy_eV_per_atom": -1.793, "structure_is_from": "the Materials Project"}, {"formula": "NH3·H2O", "space_group": "Pbca", "share_of_atoms": 0.061, "formation_energy_eV_per_atom": -0.675}], "energy_above_that_mixture_meV_per_atom": 167}, "structure": {"cell": {"a": 7.816, "b": 10.07, "c": 10.341, "alpha": 108.06, "beta": 106.83, "gamma": 104.47}, "sites": [["C", "2i", -0.006, 0.2788, 0.4444], ["C", "2i", 0.0089, 0.0306, 0.3527], ["C", "2i", 0.0293, 0.1949, 0.0424], ["C", "2i", 0.0901, 0.8735, 0.6054], ["C", "2i", 0.1853, 0.3441, 0.457], ["C", "2i", 0.1914, 0.0883, 0.3613], ["C", "2i", 0.1771, 0.4759, 0.1543], ["C", "2i", 0.1993, 0.3388, 0.1008], ["C", "2i", 0.2711, 0.5233, 0.8319], ["C", "2i", 0.286, 0.2463, 0.4139], ["C", "2i", 0.3052, 0.7593, 0.2721], ["C", "2i", 0.3302, 0.6127, 0.2128], ["C", "2i", 0.38, 0.3369, 0.1054], ["C", "2i", 0.4496, 0.5484, 0.5218], ["C", "2i", 0.4652, 0.525, 0.8369], ["C", "2i", 0.4916, 0.3899, 0.7847], ["H", "2i", 0.0239, 0.1089, 0.9443], ["H", "2i", 0.0644, 0.09, 0.6887], ["H", "2i", 0.1064, 0.7872, 0.9863], ["H", "2i", 0.0806, 0.6469, 0.5248], ["H", "2i", 0.0368, 0.4758, 0.1493], ["H", "2i", 0.0362, 0.1475, 0.125], ["H", "2i", 0.1676, 0.4083, 0.7867], ["H", "2i", 0.1538, 0.7453, 0.2274], ["H", "2i", 0.2354, 0.9239, 0.6148], ["H", "2i", 0.2138, 0.578, 0.7627], ["H", "2i", 0.268, 0.017, 0.3283], ["H", "2i", 0.2799, 0.5825, 0.9433], ["H", "2i", 0.3566, 0.8047, 0.3933], ["H", "2i", 0.372, 0.2842, 0.7441], ["H", "2i", 0.3879, 0.8422, 0.2436], ["H", "2i", 0.4311, 0.026, 0.8925], ["H", "2i", 0.4997, 0.8119, 0.7441], ["B", "2i", 0.4197, 0.1869, 0.0549], ["O", "2i", 0.3952, 0.1145, 0.9123], ["O", "2i", 0.486, 0.1288, 0.1552], ["N", "2i", 0.2677, 0.4927, 0.5081], ["N", "2i", 0.464, 0.3012, 0.4215]], "relaxed_in": "r²SCAN+rVV10", "before_relaxation": {"source": "a measured one from the Crystallography Open Database", "space_group": "P-1", "cell": {"a": 7.975, "b": 10.291, "c": 10.73, "alpha": 109.53, "beta": 105.32, "gamma": 104.11}, "sites": [["C", "2i", 0.0062, 0.2831, 0.4452], ["C", "2i", 0.0212, 0.0404, 0.3502], ["C", "2i", 0.0603, 0.2027, 0.0551], ["C", "2i", 0.0754, 0.8647, 0.6061], ["C", "2i", 0.1938, 0.348, 0.4588], ["C", "2i", 0.1969, 0.0953, 0.3585], ["C", "2i", 0.2016, 0.4786, 0.1672], ["C", "2i", 0.2237, 0.3443, 0.1119], ["C", "2i", 0.265, 0.5188, 0.8389], ["C", "2i", 0.2912, 0.251, 0.4126], ["C", "2i", 0.3191, 0.7579, 0.2793], ["C", "2i", 0.3469, 0.6127, 0.2199], ["C", "2i", 0.3985, 0.3426, 0.1104], ["C", "2i", 0.4517, 0.5478, 0.5236], ["C", "2i", 0.4546, 0.5221, 0.8381], ["C", "2i", 0.483, 0.3903, 0.7847], ["H", "2i", 0.018, 0.155, 0.9528], ["H", "2i", 0.0383, 0.0614, 0.6848], ["H", "2i", 0.0391, 0.7759, 0.9183], ["H", "2i", 0.061, 0.652, 0.527], ["H", "2i", 0.0857, 0.4787, 0.1691], ["H", "2i", 0.0975, 0.1383, 0.0943], ["H", "2i", 0.1866, 0.4192, 0.8124], ["H", "2i", 0.1912, 0.7442, 0.2332], ["H", "2i", 0.197, 0.9055, 0.6131], ["H", "2i", 0.2096, 0.5537, 0.7719], ["H", "2i", 0.2573, 0.0312, 0.3286], ["H", "2i", 0.2779, 0.5816, 0.9329], ["H", "2i", 0.3495, 0.791, 0.3802], ["H", "2i", 0.3844, 0.3013, 0.7509], ["H", "2i", 0.3989, 0.8307, 0.2622], ["H", "2i", 0.431, 0.035, 0.9], ["H", "2i", 0.489, 0.808, 0.762], ["B", "2i", 0.4341, 0.1931, 0.0573], ["O", "2i", 0.4037, 0.1183, 0.9186], ["O", "2i", 0.4981, 0.1359, 0.1506], ["N", "2i", 0.274, 0.4942, 0.5125], ["N", "2i", 0.4648, 0.3038, 0.4194]]}}, "measured": ["Measured at an unlisted temperature: a = 7.975 Å, b = 10.291 Å, c = 10.730 Å, α = 109.53°, β = 105.32° and γ = 104.11° (Georgiou et al., Journal of the American Chemical Society, 2017; COD 4125822). The relaxed volume is 7.8% smaller. In the measured cell, the relaxed fractional coordinates put every atom but H within 0.23 Å of its measured place, and every H within 0.74 Å. A measured place of H is often rough, above all where it was found with X-rays, which hardly see H and put it too near the atom that it is bonded to."], "notes_on_the_results": {"notes": ["DFT reaches this structure both by itself and after a learned potential has taken the relaxation's first steps. No distortion of lower symmetry was looked for, except any that an order of spins or orbitals brings, so the crystal may be unstable against one.", "Its volume ends 8% smaller than in the measured structure from which it began. The calculation leaves out thermal and zero-point expansion.", "The strongest bonds, judged by their lengths, form separate C₁₄H₈N₄ and C₉H₁₃BO₂ groups, and the shortest contact between those is H–O at 1.82 Å. That joins two of one kind of part, and not parts of different kinds. Between atoms other than H it is O–O at 2.79 Å.", "No moments survive from a start with parallel spins.", "The band gap is indirect, from the zone-boundary point k = (0, 0.5, −0.5) to Γ. The least direct gap lies at the zone-boundary point k = (0, 0, 0.5). Here k is in the reciprocal axes of the conventional cell.", "In our tests on crystals of molecules, so narrow a gap in r²SCAN+rVV10 was typically 25 to 40% narrower than HSE06's, which may itself be too narrow."]}, "run_times": {"relaxation_and_ground_state": ["The learned potential PET-MAD, first guess at the structure, which DFT may not use (76 atoms): 57 s on 4 vCPUs (AMD EPYC).", "r²SCAN+rVV10 single point, 2 runs (76 atoms, 18 k-points, spin-polarised): 19 to 22 s each on 16 vCPUs (AMD EPYC).", "r²SCAN+rVV10 relaxation, 5 runs (76 atoms): from 21 s (36 k-points, 2 steps) to 1.7 min (36 k-points, 19 steps) on 16 vCPUs, summing to 4.9 min.", "r²SCAN+rVV10 single point with band energies, 2 runs (76 atoms, 18 k-points): 17 s (bands at 21 k-points) and 21 s (bands at 64 k-points) on 16 vCPUs (AMD EPYC).", "Together these used 1.7 vCPU-hours."]}}